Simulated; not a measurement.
{"formula": "Ce3Ni6Si2", "space_group": "Im-3m", "property": "Bader charges", "method": {"name": "r²SCAN, with Bader's analysis of the density", "program": "our DFT code", "known_error": "In our tests on over 100 crystals, our DFT code's and VASP's mean charges of an element differed by 0.01 e in the median, and by about 0.3 e at most, in perchlorates, where our DFT code's match a calculation with all the electrons."}, "notes": ["A Bader charge is not an oxidation state: in a salt it's usually smaller, and in an alloy it also counts how the atoms share the space.", "Our own script averages the atoms' charges, and gives any maximum of the density on a bond between two like atoms of a non-metal or metalloid to those atoms.", "Electrons between the atoms, as in an electride, count as an atom's unless the density has a maximum there.", "The remaining notes are on the crystal's structure and ground state.", "r²SCAN leaves the 4f electron of trivalent Ce at the Fermi level, which can make an insulator a metal. A partly filled 4f shell has several states in r²SCAN, and a calculation can end in one that is up to 0.1 eV per atom above the lowest.", "r²SCAN can give a metal moments that are too large, or that the real one lacks, and can choose the wrong order."], "values": {"mean_charges_e": {"Ce": 1.13, "Ni": -0.39, "Si": -0.5}, "mean_basin_volumes_Å3": {"Ce": 19.7, "Ni": 12.8, "Si": 16.2}, "electrons_outside_the_atoms_per_formula_unit": 0.03}, "structure": {"cell": {"a": 8.77}, "sites": [["Ce", "12e", 0.2821, 0, 0], ["Ni", "24h", 0, 0.3361, 0.3361], ["Si", "8c", 0.25, 0.25, 0.25]], "relaxed_in": "r²SCAN", "starting_structure": "a measured one from the Crystallography Open Database"}, "ground_state": {"method": "r²SCAN", "program": "our DFT code", "energy_above_hull_meV_per_atom": 26, "magnetic_order": "ferromagnetic"}, "notes_on_the_results": {"notes": ["The density has maxima away from the nuclei, whose 0.03 electrons per formula unit belong to no atom."]}, "run_times": {"this_property": ["Our DFT code, r²SCAN single point with Bader charges (22 atoms, 7×7×7 k-mesh, spin-polarised): 65 s on 16 vCPUs (AMD EPYC)."]}}